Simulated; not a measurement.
{"material": "monolayer α-In₂Se₃ (octahedral In down) on V(110)", "family": "contacts to monolayer semiconductors", "design": {"channel": "octa-down-In2Se3", "contact": "V", "face": null}, "system": "monolayer α-In₂Se₃ (octahedral In down) on V(110)", "channel": "α-In₂Se₃ (octahedral In down)", "contact": "V", "contact_structure": "bcc", "contact_face": "(110)", "method": "One unstrained sheet on a slab of the contact, relaxed in r²SCAN+rVV10 by our DFT code, with 0.1 eV of Gaussian smearing, from a structure that the learned potential PET-MAD had chosen and relaxed. The free sheet's HSE06 band edges, with spin–orbit shifts from r²SCAN in VASP, are placed by the electrostatic potential at the sheet's innermost atoms. The values are the cells' weighted mean.", "check_against_measurements": {"summary": "Against published spectra of 18 monolayers on clean conductors (such as those of Bruix et al.), hole barriers were 0.20 eV off (root mean square, and 0.64 at worst), and the change from one channel to another 0.13 eV off, while three monolayer transistors' electron barriers (Xing et al. and Liu et al.) were 0.16 to 0.63 eV under the calculated ones. The change from one contact to another is much less sure: in those spectra it was 0.23 eV off, no better than predicting no change (0.20), and in devices, mostly of thicker flakes that were calculated as one sheet, it was 0.34 eV off against 0.42, a gain that rests on one laboratory's series, with only 5 of 14 large calculated changes measured at half their size or more. One more measured contact gave no result, as its relaxation didn't settle. A later comparison, with one spectrum each of MoSSe, WSSe, PtTe₂, phosphorene, arsenene and PbI₂ (such as that of Sakano et al.), was worse: their hole barriers were 0.38 eV off (0.73 for phosphorene), and a change of channel 0.41 eV, against 0.73 for predicting none. Beyond those, only the dichalcogenides of Mo and W, PtSe₂, InSe and GaSe were compared. The other properties, the metallic compounds and most of the other contacts weren't.", "properties": {"electron barrier": {"bar": "missed, with an error of 0.23 eV in a change of contact in spectra, against 0.20 for predicting no change, though it met the bar in devices and, over all the spectra, for a change of channel", "least_change_taken_as_resolved": "0.45 eV"}, "hole barrier": {"bar": "missed, with an error of 0.23 eV in a change of contact in spectra, against 0.20 for predicting no change, though it met the bar in devices and, over all the spectra, for a change of channel", "least_change_taken_as_resolved": "0.45 eV"}}, "failed": {"a barrier's change between two contacts, against spectra": "an error in a change of 0.23 eV, against a bar of 0.40 and 0.20 for predicting no change, though it beat that against devices"}}, "limits": "This is an ideal, clean and static contact to an undoped sheet, unlike a metal that is evaporated straight onto one. The free sheet's edges are moved rigidly, which leaves out the contact's screening of the gap and the mixing of their states. Barriers read from transistors can be far lower. Only pure Fe, Co and Ni have spin, and no charge density wave is looked for, though a contact's free top layer can relax into one. The sheet can shift one thin slab's work function by up to about 0.3 eV.", "notes": ["its edges are moved with the potential at its middle, so once carriers enter a band that lies on one side, the barriers can be off by about 0.3 eV"], "caution": "Some of these results are doubtful; see the notes after them.", "definitions": "The electron barrier is the sheet's conduction edge less the Fermi level, and the hole barrier the Fermi level less its valence edge. The spacing is between the two facing planes of atoms. The work of separation parts the two without letting either relax.", "free_sheet": {"structure": "α", "lattice_A": [4.028, 4.028], "ionisation_energy_eV": 6.893, "electron_affinity_eV": 5.355}, "values": {"electron_barrier_eV": 0.269, "hole_barrier_eV": 1.269, "work_function_of_slab_underside_eV": 4.947, "vacuum_level_change_on_adding_sheet_eV": -0.489, "rigid_work_of_separation_J_per_m2": 5.618, "spacing_between_outer_planes_A": 1.872}, "cells": [{"contact_thickness": "5 planes", "contact_strains": [0.0423, -0.0426], "area_A2": 56.2, "weight": 0.5, "values": {"electron_barrier_eV": 0.268, "hole_barrier_eV": 1.27, "work_function_of_slab_underside_eV": 4.948, "vacuum_level_change_on_adding_sheet_eV": -0.49, "rigid_work_of_separation_J_per_m2": 5.607, "spacing_between_outer_planes_A": 1.872}, "largest_force_eV_per_A": 0.035, "structure_from_learned_potential": {"cell_A": [[0.0, 6.976, 0.0], [-8.056, 0.0, 0.0], [0.0, 0.0, 32.314]], "symbols": ["Se", "In", "Se", "In", "Se", "Se", "In", "Se", "In", "Se", "Se", "In", "Se", "In", "Se", "Se", "In", "Se", "In", "Se", "V", "V", "V", "V", "V", "V", "V", "V", "V", "V", "V", "V", "V", "V", "V", "V", "V", "V", "V", "V", "V", "V", "V", "V", "V", "V", "V", "V", "V", "V", "V", "V", "V", "V", "V", "V", "V", "V", "V", "V", "V", "V", "V", "V", "V"], "positions_A": [[-4.48, 5.233, 25.093], [-4.273, 7.519, 23.803], [-4.231, 7.345, 21.284], [-1.959, 6.205, 20.591], [-5.894, 4.469, 17.218], [-6.222, 8.783, 25.057], [-6.402, 11.019, 23.652], [-6.444, 11.159, 21.159], [-4.44, 9.778, 19.704], [-7.346, 8.157, 17.311], [-0.194, 5.135, 25.276], [-0.298, 7.536, 24.188], [0.086, 7.379, 21.698], [-1.549, 6.175, 17.822], [-2.323, 3.42, 17.24], [-2.383, 8.624, 25.314], [-2.324, 11.029, 24.236], [-2.407, 10.824, 21.704], [-0.434, 9.627, 20.02], [-4.03, 7.636, 17.303], [-1.708, 4.71, 15.334], [-0.829, 2.304, 15.445], [-0.103, -0.046, 15.393], [-4.308, 4.635, 15.395], [-3.565, 2.288, 15.45], [-2.722, -0.011, 15.296], [-7.234, 4.656, 15.239], [-6.235, 2.385, 15.506], [-5.507, -0.075, 15.523], [-0.895, 5.814, 13.292], [0.0, 3.488, 13.292], [-7.161, 1.163, 13.292], [-3.58, 5.814, 13.292], [-2.685, 3.488, 13.292], [-1.79, 1.163, 13.292], [-6.266, 5.814, 13.292], [-5.37, 3.488, 13.292], [-4.475, 1.163, 13.292], [0.0, 0.0, 11.153], [-7.161, 4.651, 11.153], [-6.266, 2.326, 11.153], [-2.685, 0.0, 11.153], [-1.79, 4.651, 11.153], [-0.895, 2.326, 11.153], [-5.37, 0.0, 11.153], [-4.475, 4.651, 11.153], [-3.58, 2.326, 11.153], [-7.161, 1.163, 8.988], [-6.266, 5.814, 8.988], [-5.37, 3.488, 8.988], [-1.79, 1.163, 8.988], [-0.895, 5.814, 8.988], [0.0, 3.488, 8.988], [-4.475, 1.163, 8.988], [-3.58, 5.814, 8.988], [-2.685, 3.488, 8.988], [-6.266, 2.326, 7.0], [-5.37, 0.0, 7.0], [-4.475, 4.651, 7.0], [-0.895, 2.326, 7.0], [0.0, 0.0, 7.0], [-7.161, 4.651, 7.0], [-3.58, 2.326, 7.0], [-2.685, 0.0, 7.0], [-1.79, 4.651, 7.0]]}, "structure_after_dft": {"cell_A": [[0.0, 6.976, 0.0], [-8.056, 0.0, 0.0], [0.0, 0.0, 32.314]], "symbols": ["Se", "In", "Se", "In", "Se", "Se", "In", "Se", "In", "Se", "Se", "In", "Se", "In", "Se", "Se", "In", "Se", "In", "Se", "V", "V", "V", "V", "V", "V", "V", "V", "V", "V", "V", "V", "V", "V", "V", "V", "V", "V", "V", "V", "V", "V", "V", "V", "V", "V", "V", "V", "V", "V", "V", "V", "V", "V", "V", "V", "V", "V", "V", "V", "V", "V", "V", "V", "V"], "positions_A": [[-4.291, 5.251, 25.176], [-4.206, 7.498, 23.789], [-4.229, 7.408, 21.261], [-1.94, 6.369, 20.477], [-5.941, 4.564, 17.23], [-6.167, 8.696, 25.096], [-6.261, 11.014, 23.861], [-6.276, 11.275, 21.39], [-4.469, 9.856, 19.803], [-7.283, 8.19, 17.252], [-0.184, 5.211, 25.205], [-0.19, 7.545, 23.972], [0.136, 7.575, 21.478], [-1.377, 6.155, 17.736], [-2.496, 3.481, 17.232], [-2.25, 8.666, 25.135], [-2.242, 11.062, 24.051], [-2.299, 10.928, 21.512], [-0.158, 9.958, 19.895], [-3.961, 7.542, 17.252], [-1.744, 4.681, 15.308], [-0.88, 2.323, 15.451], [-0.038, -0.023, 15.337], [-4.321, 4.589, 15.419], [-3.586, 2.25, 15.415], [-2.624, -0.022, 15.256], [-7.268, 4.674, 15.269], [-6.204, 2.426, 15.435], [-5.484, -0.034, 15.436], [-0.895, 5.814, 13.273], [0.0, 3.488, 13.273], [-7.161, 1.163, 13.273], [-3.58, 5.814, 13.273], [-2.685, 3.488, 13.273], [-1.79, 1.163, 13.273], [-6.266, 5.814, 13.273], [-5.37, 3.488, 13.273], [-4.475, 1.163, 13.273], [0.0, 0.0, 11.18], [-7.161, 4.651, 11.18], [-6.266, 2.326, 11.18], [-2.685, 0.0, 11.18], [-1.79, 4.651, 11.18], [-0.895, 2.326, 11.18], [-5.37, 0.0, 11.18], [-4.475, 4.651, 11.18], [-3.58, 2.326, 11.18], [-7.161, 1.163, 9.053], [-6.266, 5.814, 9.053], [-5.37, 3.488, 9.053], [-1.79, 1.163, 9.053], [-0.895, 5.814, 9.053], [0.0, 3.488, 9.053], [-4.475, 1.163, 9.053], [-3.58, 5.814, 9.053], [-2.685, 3.488, 9.053], [-6.266, 2.326, 7.062], [-5.37, 0.0, 7.062], [-4.475, 4.651, 7.062], [-0.895, 2.326, 7.062], [0.0, 0.0, 7.062], [-7.161, 4.651, 7.062], [-3.58, 2.326, 7.062], [-2.685, 0.0, 7.062], [-1.79, 4.651, 7.062]]}}, {"contact_thickness": "6 planes", "contact_strains": [0.0423, -0.0426], "area_A2": 56.2, "weight": 0.5, "values": {"electron_barrier_eV": 0.269, "hole_barrier_eV": 1.269, "work_function_of_slab_underside_eV": 4.946, "vacuum_level_change_on_adding_sheet_eV": -0.488, "rigid_work_of_separation_J_per_m2": 5.629, "spacing_between_outer_planes_A": 1.871}, "largest_force_eV_per_A": 0.031, "structure_from_learned_potential": {"cell_A": [[0.0, 6.976, 0.0], [-8.056, 0.0, 0.0], [0.0, 0.0, 34.38]], "symbols": ["Se", "In", "Se", "In", "Se", "Se", "In", "Se", "In", "Se", "Se", "In", "Se", "In", "Se", "Se", "In", "Se", "In", "Se", "V", "V", "V", "V", "V", "V", "V", "V", "V", "V", "V", "V", "V", "V", "V", "V", "V", "V", "V", "V", "V", "V", "V", "V", "V", "V", "V", "V", "V", "V", "V", "V", "V", "V", "V", "V", "V", "V", "V", "V", "V", "V", "V", "V", "V", "V", "V", "V", "V", "V", "V", "V", "V", "V"], "positions_A": [[-4.857, 5.103, 27.176], [-4.618, 7.364, 25.834], [-4.442, 7.155, 23.315], [-2.12, 6.041, 22.706], [-5.906, 4.583, 19.338], [-6.534, 8.645, 27.156], [-6.78, 10.874, 25.733], [-6.744, 10.906, 23.218], [-4.662, 9.667, 21.743], [-7.333, 8.22, 19.456], [-0.591, 4.976, 27.348], [-0.634, 7.413, 26.336], [-0.08, 7.136, 23.894], [-1.526, 6.178, 19.96], [-2.414, 3.461, 19.41], [-2.752, 8.499, 27.38], [-2.725, 10.896, 26.279], [-2.673, 10.639, 23.741], [-0.697, 9.292, 22.155], [-3.999, 7.605, 19.414], [-1.711, 4.706, 17.483], [-0.849, 2.343, 17.623], [-0.091, -0.018, 17.538], [-4.291, 4.624, 17.543], [-3.549, 2.281, 17.585], [-2.677, -0.01, 17.412], [-7.252, 4.654, 17.373], [-6.222, 2.407, 17.624], [-5.502, -0.065, 17.646], [-0.895, 5.814, 15.426], [0.0, 3.488, 15.426], [-7.161, 1.163, 15.426], [-3.58, 5.814, 15.426], [-2.685, 3.488, 15.426], [-1.79, 1.163, 15.426], [-6.266, 5.814, 15.426], [-5.37, 3.488, 15.426], [-4.475, 1.163, 15.426], [0.0, 0.0, 13.289], [-7.161, 4.651, 13.289], [-6.266, 2.326, 13.289], [-2.685, 0.0, 13.289], [-1.79, 4.651, 13.289], [-0.895, 2.326, 13.289], [-5.37, 0.0, 13.289], [-4.475, 4.651, 13.289], [-3.58, 2.326, 13.289], [-7.161, 1.163, 11.152], [-6.266, 5.814, 11.152], [-5.37, 3.488, 11.152], [-1.79, 1.163, 11.152], [-0.895, 5.814, 11.152], [0.0, 3.488, 11.152], [-4.475, 1.163, 11.152], [-3.58, 5.814, 11.152], [-2.685, 3.488, 11.152], [-6.266, 2.326, 8.99], [-5.37, 0.0, 8.99], [-4.475, 4.651, 8.99], [-0.895, 2.326, 8.99], [0.0, 0.0, 8.99], [-7.161, 4.651, 8.99], [-3.58, 2.326, 8.99], [-2.685, 0.0, 8.99], [-1.79, 4.651, 8.99], [-5.37, 3.488, 7.0], [-4.475, 1.163, 7.0], [-3.58, 5.814, 7.0], [-8.056, 3.488, 7.0], [-7.161, 1.163, 7.0], [-6.266, 5.814, 7.0], [-2.685, 3.488, 7.0], [-1.79, 1.163, 7.0], [-0.895, 5.814, 7.0]]}, "structure_after_dft": {"cell_A": [[0.0, 6.976, 0.0], [-8.056, 0.0, 0.0], [0.0, 0.0, 34.38]], "symbols": ["Se", "In", "Se", "In", "Se", "Se", "In", "Se", "In", "Se", "Se", "In", "Se", "In", "Se", "Se", "In", "Se", "In", "Se", "V", "V", "V", "V", "V", "V", "V", "V", "V", "V", "V", "V", "V", "V", "V", "V", "V", "V", "V", "V", "V", "V", "V", "V", "V", "V", "V", "V", "V", "V", "V", "V", "V", "V", "V", "V", "V", "V", "V", "V", "V", "V", "V", "V", "V", "V", "V", "V", "V", "V", "V", "V", "V", "V"], "positions_A": [[-4.12, 5.241, 27.313], [-4.037, 7.497, 25.938], [-4.12, 7.438, 23.412], [-1.85, 6.4, 22.585], [-5.934, 4.541, 19.336], [-6.021, 8.687, 27.213], [-6.092, 11.012, 25.998], [-6.158, 11.315, 23.532], [-4.385, 9.87, 21.942], [-7.288, 8.183, 19.357], [-0.028, 5.228, 27.304], [-0.021, 7.545, 26.037], [0.243, 7.622, 23.535], [-1.347, 6.132, 19.839], [-2.482, 3.471, 19.332], [-2.064, 8.666, 27.245], [-2.079, 11.06, 26.159], [-2.193, 10.954, 23.622], [-0.041, 10.048, 21.99], [-3.958, 7.537, 19.362], [-1.738, 4.683, 17.409], [-0.868, 2.325, 17.561], [-0.039, -0.025, 17.437], [-4.32, 4.581, 17.521], [-3.582, 2.246, 17.517], [-2.63, -0.025, 17.367], [-7.266, 4.673, 17.378], [-6.205, 2.426, 17.546], [-5.477, -0.038, 17.546], [-0.895, 5.814, 15.382], [0.0, 3.488, 15.382], [-7.161, 1.163, 15.382], [-3.58, 5.814, 15.382], [-2.685, 3.488, 15.382], [-1.79, 1.163, 15.382], [-6.266, 5.814, 15.382], [-5.37, 3.488, 15.382], [-4.475, 1.163, 15.382], [0.0, 0.0, 13.288], [-7.161, 4.651, 13.288], [-6.266, 2.326, 13.288], [-2.685, 0.0, 13.288], [-1.79, 4.651, 13.288], [-0.895, 2.326, 13.288], [-5.37, 0.0, 13.288], [-4.475, 4.651, 13.288], [-3.58, 2.326, 13.288], [-7.161, 1.163, 11.17], [-6.266, 5.814, 11.17], [-5.37, 3.488, 11.17], [-1.79, 1.163, 11.17], [-0.895, 5.814, 11.17], [0.0, 3.488, 11.17], [-4.475, 1.163, 11.17], [-3.58, 5.814, 11.17], [-2.685, 3.488, 11.17], [-6.266, 2.326, 9.059], [-5.37, 0.0, 9.059], [-4.475, 4.651, 9.059], [-0.895, 2.326, 9.059], [0.0, 0.0, 9.059], [-7.161, 4.651, 9.059], [-3.58, 2.326, 9.059], [-2.685, 0.0, 9.059], [-1.79, 4.651, 9.059], [-5.37, 3.488, 7.065], [-4.475, 1.163, 7.065], [-3.58, 5.814, 7.065], [-8.056, 3.488, 7.065], [-7.161, 1.163, 7.065], [-6.266, 5.814, 7.065], [-2.685, 3.488, 7.065], [-1.79, 1.163, 7.065], [-0.895, 5.814, 7.065]]}}], "notes_on_the_results": {"notes": ["the sheet is polar, so its ionisation energy and affinity are those of the side that faces the contact; on the free sheet's far side the vacuum level differs from that side's by −1.36 eV, in r²SCAN", "a bond in the sheet has changed by over 10%, so the barriers only say where the free sheet's edges would lie"]}, "run_times": ["starting structure from the learned potential PET-MAD, 2 runs (65 to 74 atoms): 86 to 111 s each on 16 vCPUs (AMD EPYC).", "r²SCAN+rVV10 relaxation in our DFT code, 2 runs (65 to 74 atoms): 373 to 620 s each on 16 vCPUs (AMD EPYC).", "r²SCAN+rVV10 single point in our DFT code (65 atoms): 265 s on 16 vCPUs (AMD EPYC).", "r²SCAN+rVV10 single points on the whole and its two parts in our DFT code, 2 runs (65 to 74 atoms): 201 to 490 s each on 16 vCPUs (AMD EPYC, Intel Xeon).", "r²SCAN+rVV10 single point in our DFT code (74 atoms): 124 s on 60 vCPUs (AMD EPYC)."]}